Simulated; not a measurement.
{"formula": "Cs2KMo3F12", "space_group": "R-3m", "property": "band gap", "method": {"name": "HSE06, without phonons or spin–orbit coupling", "program": "dft", "known_error": "In our one test on a magnet of a 4d or 5d metal HSE06's gap was about 2 eV wider than the measured one, and in 44 magnetic insulators of 3d metals it missed by 0.7 eV on average."}, "notes": ["The least direct gap is taken within one spin.", "Excitations within a partly filled d shell can absorb light far below this gap.", "An atomic sphere holds only a third to three quarters of a 4d or 5d ion's spin.", "Coordinates of k are in the reciprocal axes of the conventional cell.", "The remaining notes are on the crystal's structure and ground state.", "The gap in r²SCAN+U may be too narrow, but a U on Mo or W can also open a gap in a crystal that is really a metal.", "r²SCAN+U can choose the wrong magnetic order, or give one to a crystal that really has none."], "caution": "The crystal's structure or ground state is in some doubt; see the notes after the results.", "structure": {"cell": {"a": 7.824, "c": 19.1}, "sites": [["Cs", "6c", 0, 0, 0.3808], ["K", "3a", 0, 0, 0], ["Mo", "9d", 0.5, 0, 0.5], ["F", "18h", 0.1324, 0.8676, 0.1542], ["F", "18h", 0.1538, 0.8462, 0.7277]], "relaxed_in": "r²SCAN+U (U = 2.7 eV on Mo)", "starting_structure": "a calculated one from the Alexandria database"}, "values": {"band_gap_eV": 3.3, "gap_type": "between opposite spins", "valence_top_at": "zone-boundary point k = (0, 0.5, 1)", "conduction_bottom_at": "Γ", "least_direct_gap_eV": 3.32, "least_direct_gap_at": "Γ", "sizes_of_the_largest_moments_within_atomic_spheres_μB": {"Mo": 1.69}}, "ground_state": {"method": "r²SCAN+U", "program": "dft", "energy_above_hull_meV_per_atom": 10, "band_gap_eV": 3.51, "magnetic_order": "ferrimagnetic", "kind_of_order_is_decided_in_this_method": false}, "notes_on_the_results": {"notes": ["The valence top is in the majority spin, and the conduction bottom in the other.", "The remaining notes are on the crystal's structure and ground state.", "The magnetic order is undecided, since the lowest states are too close to rank with confidence.", "The gap depends on the order: in r²SCAN+U and on the same k-points, another state, with opposed spins and no net moment, has a gap that is 0.33 eV wider."]}, "run_times": {"this_property": ["HSE06 single point with band energies (18 atoms, 16 k-points, bands at 3 k-points, spin-polarised): 56 s on 16 vCPUs (Intel Xeon).", "PBEsol+U single point (18 atoms, 2×2×2 k-mesh, spin-polarised): 13 s on 4 vCPUs (Intel Xeon).", "HSE06 single point (18 atoms, 16 k-points, spin-polarised): 18 s on 16 vCPUs (Intel Xeon).", "Together these used 21 vCPU-minutes."]}}